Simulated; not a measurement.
{"formula": "Ce3Ru4Al12", "space_group": "P6_3/mmc", "property": "plasma frequency and Fermi velocity", "method": {"name": "r²SCAN", "program": "The DFT code and BoltzTraP2 26.3.1", "known_error": "In our tests on 28 metals, its plasma frequencies missed the measured ones by 13% in the median and were mostly too high, most of all in the magnets Fe and FeSn, at 1.7 and 2.6 times the measured."}, "notes": ["BoltzTraP2 interpolated the bands from 480 irreducible k-points. The sums over the Fermi surface are at 300 K, without spin–orbit coupling. The plasma frequency is Drude's, unscreened. All electrons are taken to have one mean free path λ, which isn't calculated. Correlations that make electrons heavier are left out.", "These are the figures of the magnetic order that is given, and can change much with that order.", "Where Ce's 4f states lie at the Fermi level, their correlation can make the real velocity and plasma frequency far lower.", "The remaining notes are on the crystal's structure and ground state.", "r²SCAN leaves the 4f electron of trivalent Ce at the Fermi level, which can make an insulator a metal. A partly filled 4f shell has several states in r²SCAN, and a calculation can end in one that is up to 0.1 eV per atom above the lowest.", "r²SCAN can give a metal moments that are too large, or that the real one lacks, and can choose the wrong order."], "values": {"plasma_frequency_eV": 1.35, "rms_fermi_velocity_1e5_m_per_s": 1.73, "resistivity_times_mean_free_path_1e-16_ohm_m2": 61.4, "lowest_plasma_frequency_eV": 0.73, "highest_plasma_frequency_eV": 1.58, "resistivity_times_mean_free_path_along_best_axis_1e-16_ohm_m2": 50.0, "resistivity_times_mean_free_path_along_worst_axis_1e-16_ohm_m2": 113}, "structure": {"cell": {"a": 8.858, "c": 9.534}, "sites": [["Ce", "6h", 0.1935, 0.387, 0.25], ["Ru", "2a", 0, 0, 0], ["Ru", "6g", 0.5, 0, 0], ["Al", "2b", 0, 0, 0.25], ["Al", "4f", "1/3", "2/3", 0.0028], ["Al", "6h", 0.5618, 0.1236, 0.25], ["Al", "12k", 0.162, 0.324, 0.5777]], "relaxed_in": "r²SCAN", "starting_structure": "a measured one from the Crystallography Open Database"}, "ground_state": {"method": "r²SCAN", "program": "dft", "energy_above_hull_meV_per_atom": 0, "magnetic_order": "antiferromagnetic"}, "notes_on_the_results": {"notes": ["The plasma frequency is 1.58 eV in the ab plane and 0.73 along c, with a root mean square of 1.35. On their own k-mesh, these sums have 0.40 states per eV and atom at the Fermi level.", "The resistivity times λ is 50.0 × 10⁻¹⁶ Ω m² in the ab plane and 113 along c, with a harmonic mean of 61.4."]}, "run_times": {"this_property": ["r²SCAN single point with band energies, 14 runs (38 atoms, 6×6×6 k-mesh, spin-polarised): from 91 s (bands at 18 k-points) to 5.9 min (bands at 160 k-points) on 16 vCPUs (AMD EPYC), summing to 60 min.", "BoltzTraP2, band interpolation and Boltzmann transport, 5 runs (38 atoms, 40 bands): from 6 s (18 irreducible k-points) to 13 s (480 irreducible k-points) on 4 vCPUs (AMD EPYC), summing to 38 s.", "Together these used 16 vCPU-hours."]}}